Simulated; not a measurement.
{"property": "binding of a point defect to a dislocation", "host": "GaSb", "host_structure": "zinc-blende", "dislocation": "30° Shockley partial", "burgers_vector": "1/6⟨112⟩, 2.50 Å long", "line": "⟨110⟩", "glide_plane": "{111}", "core": "Sb core", "form": "glide set, with its core atoms paired along the line", "defect": "Sb in place of Ga", "series": ["Substitutes for Ga, and its vacancy, at the 30° Shockley partial (Sb core) in GaSb, by defect", "Sb in place of Ga at the dislocations of GaSb, by dislocation"], "definition": "The defect's energy in the perfect crystal less that at its best place found at the core, each over the same cell without it, so that a positive value means attraction. The defect is defined by the atoms added and removed, and may take any shape. The main value has the Fermi level at the middle of each method's own gap, and on each side the charge that HSE06 makes stable there, among those found. The cores' own bands keep their filling.", "cell": "A periodic cell of 576 atoms, 17.3 Å long along the line, has two straight dislocations of opposite sign, joined by a ribbon of intrinsic stacking fault. Each lies 21 Å from the nearest other, and the cell was strained to cancel its mean stress, except along the line. The two cores are chemically unlike, and can carry opposite charges, which shifts each one's electrostatic potential. One dislocation takes the defect.", "method": "Plane-wave PAW DFT in our DFT code, at 0 K, with no vibrations or spin–orbit coupling. Every run has a cutoff of 330 eV (the middle of its fade, and below the program's default for many elements), with our DFT code's larger frozen core for Sb, and Gaussian smearing of 0.01 eV. r²SCAN relaxed the structures, at its own lattice. The values in HSE06 and a dielectric-dependent r²SCAN hybrid (6.4% exact exchange, which is 1/ε∞ in r²SCAN) are single points on those. Each supercell's energy follows our DFT code's search for lower electronic states, magnetic ones included. The reference is a perfect supercell of 576 atoms with the same length along the line. Forces are under 0.02 eV/Å, at the k-point (¼, ¼, ¼). Charged cells have Kumagai and Oba's correction, with r²SCAN's static permittivity (a mean of 16.8), and the two cells are aligned by the potential at the atoms farthest from the cores. A charge counts only where our own test finds its carriers bound to the defect, and not spread through the cell or along a core. A carrier that only a hybrid's own relaxation would trap is missed.", "search": "At the core the learned potential PET-MAD made 68 relaxations, from unlike sites and from random leaps. At each charge of the main search another learned potential relaxed 48 starts. DFT relaxed 31 structures: the lowest of those and some sites picked for their strain or bonding, and at other charges its own lowest and some with a bond opened, and some for their likeness to the crystal's best. The perfect crystal was searched likewise, with 13 in DFT.", "known_errors": "This kind of calculation missed its small check against measurements. In Si, r²SCAN binds neutral O 44% and neutral B 90% more strongly than measured, and neutral Au 53% more weakly, though measurements average over sites. A weaker check of sites, mostly against images of nitride alloys, passed with 9 of 10: in eight cases in GaN, AlN and diamond (four from one experiment) r²SCAN puts the solute on the observed side of the core, as its size alone would, and in GaN it picks the dislocation that gathers more Al, but not the one that gathers more Mg. Binding energies in other hosts, and the charge levels, are unchecked. In 15 repeats, a cell with 1.8 times the atoms changed r²SCAN's binding by 0.025 eV (3%) on average, and by up to 0.08 eV (20%) for a charged dopant in GaAs. In 5, a longer line changed it by 0.016 eV (1%) on average. In 29 random cases, two searches from different seeds, one twice as wide and neither with exchanges of atoms, gave main values within 0.05 eV in 25. For a vacancy and an interstitial in SiC they differed by 0.6 and 0.7 eV (19 and 66%). In 6 cases the energy at some charge differed by over 0.1 eV, so the other charges and the levels are less sure. On 67 bindings in 14 semiconductors, r²SCAN in VASP differed by 0.024 eV (2%) on average, and at most by 0.18 eV (43%), for Cu in InP. That leaves out five in which VASP ended in another spin state, and those in which it gave no value. In 58 tests of r²SCAN, PBEsol and RPBE on small cells, these settings gave forces within 0.5% of those at 600 eV with the default cores.", "doubts": ["Some of these results are doubtful; see the notes after them."], "charge": {"at_the_core": 0, "in_the_perfect_crystal": 2}, "binding_energy_eV": {"r²SCAN": 0.72, "HSE06": 0.7, "dielectric-dependent r²SCAN hybrid": 0.74}, "agreement": "All find attraction. They span 0.04 eV, or 6% of their mean size.", "by_charge": {"+2": {"r²SCAN at the core": "4 Sb at 2.80–2.87 Å, 0.0 μB, and metastable, as freeing carriers to a band gains 0.38 eV", "r²SCAN in the perfect crystal": "4 Sb at 2.85 Å, 0.0 μB"}, "+1": {"r²SCAN at the core": "4 Sb at 2.82–2.93 Å, 1.0 μB, and metastable, as freeing carriers to a band gains 0.38 eV", "r²SCAN in the perfect crystal": "4 Sb at 2.90–2.91 Å, 1.0 μB"}, "0": {"r²SCAN at the core": "4 Sb at 2.87–2.98 Å, 0.0 μB", "r²SCAN in the perfect crystal": "4 Sb at 2.93–2.95 Å, 0.0 μB, and metastable, as freeing carriers to a band gains 0.08 eV"}, "−2": {"r²SCAN at the core": "5 Sb at 2.85–3.21 Å, 0.0 μB", "r²SCAN in the perfect crystal": "leaves electrons in a band"}}, "charge_levels": {"about": "Transitions between the charges that count, in eV above the perfect crystal's valence edge, so with no shallow, hydrogen-like ones. HSE06 has only the charges that r²SCAN makes stable, or nearly so, in or near its gap, at the core or in the crystal. The core's are given only within the window in which the clean core stays neutral, as judged by the clean array's bands and by opening a bond to trap two carriers.", "r²SCAN": {"crystal's_gap": 0.42, "in_the_perfect_crystal": {"+2/+1": 0.17}, "window": [0.09, 0.36], "at_the_core": {"0/−2": 0.27}, "binding_eV_with_the_Fermi_level_at_the_window's_ends": [0.48, 1.01]}, "HSE06": {"crystal's_gap": 0.78, "in_the_perfect_crystal": {"+2/+1": 0.39, "+1/0": 0.7}, "window": [0.1, 0.65], "at_the_core": {"0/−2": 0.47}, "binding_eV_with_the_Fermi_level_at_the_window's_ends": [0.12, 1.31]}}, "by_place": {"about": "r²SCAN's binding at each unlike place that it relaxed, with the charge 0 there and in the perfect crystal. It leaves out 2 where the defect didn't hold that charge or the other dislocation changed, which may be lower.", "columns": ["x from the core's middle (Å)", "y", "the clean site's volume (% over the crystal's)", "nearest atoms", "binding (eV)"], "rows": [[-2.2, -0.3, 7.0, "4 Sb at 2.87–2.98 Å", 0.96], [1.9, -0.3, 7.4, "4 Sb at 2.87–2.98 Å", 0.93], [0.3, 3.4, 4.0, "4 Sb at 2.86–3.05 Å", 0.92], [0.3, 3.4, 5.6, "4 Sb at 2.86–3.07 Å", 0.87], [2.4, 0.1, -0.8, "4 Sb at 2.85–2.94 Å", 0.58], [6.3, 0.1, -1.3, "4 Sb at 2.84–2.94 Å", 0.33], [-8.9, -10.7, 0.1, "4 Sb at 2.92–2.94 Å", 0.02, "between the dislocations"], [1.1, -7.6, -2.6, "4 Sb at 2.84–2.96 Å", 0.0], [5.2, 0.4, -1.3, "3 Sb + 3 Ga at 2.78–3.45 Å", -0.22]]}, "structures_in_r²SCAN": {"about": "Of the main states. Atoms are given in Å from the guest, with z along the line, and at the core y normal to {111}. The crystal's nearest neighbours are 2.66 Å apart. A Löwdin charge depends on its basis, and suits only a comparison of the two places.", "clean_core": {"period_ang": 8.67, "in_8.67_ang_of_line": {"rings_of_3_4_5_or_7_atoms": {"5": 3}, "atoms_without_their_four_usual_neighbours": {"Sb bonded to 3 Ga and 1 Sb": 2}}, "shortest_and_longest_bonds_ang": {"Ga–Sb": [2.61, 2.76], "Sb–Sb": [2.93, 2.93]}, "least_and_greatest_bond_angle_deg": [92, 123]}, "at_the_core": {"ang_from_the_core's_middle": 2.2, "side": "level with its middle", "clean_site's_Voronoi_volume_percent_over_the_crystal's": 7.0, "clean_site's_neighbours": {"Sb": 4}, "electron's_potential_energy_at_the_clean_site_over_the_far_atoms'_eV": -0.22, "nearest_atoms": "4 Sb at 2.87–2.98 Å", "ang_off_its_site": 0.48, "host_atoms_that_moved_over_0.3_bonds": 0, "Lowdin_charge_e": 0.15, "moment_added_to_the_cell_muB": 0.0, "atoms": ["Sb 0.00 0.00 0.00", "Sb -1.74 -0.72 2.17", "Sb 0.12 2.89 0.19", "Sb -1.51 -0.72 -2.39", "Sb 2.17 -0.87 -1.84", "Ga 2.10 -3.37 -0.91", "Ga -1.66 -3.37 1.76", "Ga -0.40 0.24 4.24", "Sb -0.38 -4.24 -0.46", "Ga -1.17 3.72 -2.03", "Ga -0.21 0.20 -4.56", "Ga 2.74 3.62 0.52", "Ga -1.18 3.73 2.37", "Ga -1.64 -3.40 -2.59", "Ga -3.98 0.23 -2.27", "Ga -4.15 0.26 2.08", "Ga 4.50 0.14 -1.25"]}, "in_the_perfect_crystal": {"nearest_atoms": "4 Sb at 2.85 Å", "ang_off_its_site": 0.0, "host_atoms_that_moved_over_0.3_bonds": 0, "Lowdin_charge_e": 0.24, "moment_added_to_the_cell_muB": 0.0, "charge_correction_eV": 0.16, "atoms": ["Sb 0.00 0.00 0.00", "Sb 0.00 2.85 0.00", "Sb 1.35 -0.95 2.33", "Sb 1.35 -0.95 -2.32", "Sb -2.69 -0.95 0.00", "Ga -0.04 0.03 -4.40", "Ga -0.04 0.03 4.40", "Ga -1.30 3.57 -2.24", "Ga -3.80 0.03 -2.24", "Ga -1.30 3.57 2.24", "Ga -3.80 0.03 2.24", "Ga 1.25 -3.63 -2.17", "Ga 1.25 -3.63 2.17", "Ga 3.84 0.03 2.17", "Ga 3.84 0.03 -2.17", "Ga -2.50 -3.63 0.00", "Ga 2.59 3.57 0.00"]}}, "notes_on_the_results": {"doubts": ["Our DFT code warned of gap_may_close in HSE06 and the dielectric-dependent r²SCAN hybrid."]}, "run_times": ["r²SCAN relaxation of the host alone in the dipole's cell, with a search for lower electronic states, in our DFT code (576 atoms): 65 s on one H100.", "a search of a defect's sites and shapes, with the learned potential PET-MAD, 2 runs (576 atoms): 182 to 265 s each on 16 vCPUs (AMD EPYC).", "r²SCAN relaxation of the defect in the dipole's cell, with a search for lower electronic states, in our DFT code, 31 runs (576 atoms): 58 to 416 s each on one H100.", "relaxations with a learned potential, and not DFT, 8 runs (576 atoms): 4 to 12 s each on one shared H100.", "r²SCAN relaxation of the host after the guest has left, in the dipole's cell, with a search for lower electronic states, in our DFT code, 2 runs (576 atoms): 71 to 95 s each on one H100.", "HSE06 single point of the defect in the dipole's cell, with a search for lower electronic states, in our DFT code, 3 runs (576 atoms): 143 to 155 s each on one H100.", "HSE06 single point of the host alone in the dipole's cell, with a search for lower electronic states, in our DFT code (576 atoms): 136 s on one H100.", "r²SCAN relaxation of carriers that the clean core traps, in the dipole's cell, with a search for lower electronic states, in our DFT code, 2 runs (576 atoms): 65 to 72 s each on one H100.", "HSE06 single point of carriers that the clean core traps, in the dipole's cell, with a search for lower electronic states, in our DFT code (576 atoms): 144 s on one H100.", "dielectric-dependent r²SCAN hybrid single point of the defect in the dipole's cell, with a search for lower electronic states, in our DFT code (576 atoms): 165 s on one H100.", "dielectric-dependent r²SCAN hybrid single point of the host alone in the dipole's cell, with a search for lower electronic states, in our DFT code (576 atoms): 178 s on one H100.", "r²SCAN relaxation of the host alone in the perfect supercell, with a search for lower electronic states, in our DFT code (576 atoms): 57 s on one H100.", "r²SCAN relaxation of the defect in the perfect supercell, with a search for lower electronic states, in our DFT code, 13 runs (576 atoms): 61 to 142 s each on one H100.", "HSE06 single point of the defect in the perfect supercell, with a search for lower electronic states, in our DFT code, 3 runs (576 atoms): 138 to 165 s each on one H100.", "HSE06 single point of the host alone in the perfect supercell, with a search for lower electronic states, in our DFT code (576 atoms): 136 s on one H100.", "dielectric-dependent r²SCAN hybrid single point of the defect in the perfect supercell, with a search for lower electronic states, in our DFT code (576 atoms): 179 s on one H100.", "dielectric-dependent r²SCAN hybrid single point of the host alone in the perfect supercell, with a search for lower electronic states, in our DFT code (576 atoms): 161 s on one H100."]}